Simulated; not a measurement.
{"formula": "Hf4CuGe", "space_group": "I422", "property": "orbital make-up of the electronic states", "method": {"name": "r²SCAN, with Löwdin's projections of the states", "program": "our DFT code", "known_error": "In our tests on 61 crystals, our DFT code and VASP agreed within 0.05 eV on a centre and 1 point on a share nine times in ten, but another choice of orbitals often changes a share by 10 to 60% of itself, and typically moves a centre by 0.1 eV, or by 0.3 for an early metal's d and 0.7 for a metal's p."}, "notes": ["Our DFT code projects the states on free atoms' orbitals, made orthogonal by Löwdin's method, and our own script averages over energy, so counts and shares are approximate.", "A shell's centre is the mean energy of the middle 80% of its filled states, over all its element's atoms, and its marks are the means around their 10% and 90% points. Its count includes its share of the bonds, so a formally empty shell has one too.", "Energies are from the Fermi level, and states are counted down to −12 eV, or −17 for Hf 5d, Ge 4s and Ge 4p. A shell may have gaps between its marks, so its centre is a mean and needn't be a level. Weight in a distant band can pull a mark far out, and the centre too.", "Densities of states are of both spins, and are converged to about 5%, except beside narrow peaks and in dips. Those at the Fermi level are averaged over about 0.1 eV, so beside a steep edge they take in its tail.", "The rest of the states lies in shells that aren't named, such as most elements' outer s, or in no orbital, as between the atoms. Most metals' empty p shells aren't projected on, so their neighbours' counts and shares take in part of that weight.", "These states are calculated without spin–orbit coupling, which would split Hf 5d."], "caution": "The crystal's structure or ground state is in some doubt; see the notes after the results.", "values": {"filled_shells": {"Hf 5d": {"electrons_per_atom": 3.1, "centre_eV": -1.55, "lower_mark_eV": -4.6, "upper_mark_eV": -0.2}, "Cu 3d": {"electrons_per_atom": 9.6, "centre_eV": -3.62, "lower_mark_eV": -4.1, "upper_mark_eV": -2.6}, "Ge 4s": {"electrons_per_atom": 1.3, "centre_eV": -9.18, "lower_mark_eV": -10.0, "upper_mark_eV": -4.4}, "Ge 4p": {"electrons_per_atom": 3.2, "centre_eV": -3.19, "lower_mark_eV": -5.5, "upper_mark_eV": -0.9}}, "states_at_the_fermi_level_per_eV_per_atom": 1.07, "mean_states_per_eV_per_atom_in_ranges_from_the_fermi_level": {"−1.5 to 0 eV": 1.04, "−0.3 to 0 eV": 1.06, "0 to 0.3 eV": 0.96, "0 to 1.5 eV": 0.59}, "shares_at_the_fermi_level_percent": {"Hf 5d": 81, "Ge 4p": 4, "Cu 3d": 3, "the rest": 12}, "states_at_the_fermi_level_per_eV_per_atom_of_its_element": {"Hf 5d": 1.29, "Cu 3d": 0.2, "Ge 4s": 0.01, "Ge 4p": 0.23}}, "structure": {"cell": {"a": 6.545, "c": 5.294}, "sites": [["Hf", "8j", 0.1567, 0.6567, 0.25], ["Cu", "2a", 0, 0, 0], ["Ge", "2b", 0, 0, 0.5]], "relaxed_in": "r²SCAN", "starting_structure": "a calculated one from the Alexandria database"}, "ground_state": {"method": "r²SCAN", "program": "our DFT code", "energy_above_hull_meV_per_atom": 46, "magnetic_order": "ferromagnetic", "kind_of_order_is_decided_in_this_method": false}, "notes_on_the_results": {"notes": ["Within 1.5 eV of the Fermi level the density of states, per eV and atom and averaged over about 0.1 eV, is highest (1.41) at −0.70 eV. It stays above half of that from −1.73 to +0.38 eV, which reaches beyond those 1.5 eV. Within 1.5 eV of the Fermi level it is lowest (0.34) at +0.80 eV.", "The remaining notes are on the crystal's structure and ground state.", "The magnetic order is undecided, since the lowest states are too close to rank with confidence. DFT often gives a metal weak moments that the real one lacks, so this one's may not be real."]}, "run_times": {"this_property": ["Our DFT code, r²SCAN single point with density of states, 2 runs (6 atoms, 16×16×16 k-mesh for the density of states, spin-polarised): 84 s (9×9×9 k-mesh) and 2.6 min (13×13×13 k-mesh) on 16 vCPUs (AMD EPYC)."]}}